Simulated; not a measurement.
{"formula": "Ba5Ni2", "space_group": "C2/c", "property": "electric field gradients and quadrupole couplings", "method": {"name": "r²SCAN", "program": "our DFT code", "known_error": "In our tests on 74 crystals, 83 quadrupole couplings of various elements lay typically 10% from the measured ones, and within 25% four times in five, though small ones can be far off."}, "notes": ["The gradients are for atoms at rest. Vzz is the tensor's principal value of largest size. A coupling is the size of eQVzz/h, for the isotope's tabulated quadrupole moment Q (Stone, IAEA, INDC(NDS)-0833, 2021). A site's number counts its element's sites in the structure's order.", "The gradient at Ni is less sure than the known error says. In our repeats of gradients over 0.3 × 10²¹ V/m² that passed our other checks, our DFT code's and VASP's sizes differed by over a quarter at 17 of 48 sites of Ni and 12 of 44 of Ir, against 4% of all others."], "caution": "Some of these results are doubtful; see the notes after them.", "structure": {"cell": {"a": 18.929, "b": 7.434, "c": 8.207, "beta": 95.04}, "sites": [["Ba", "4e", 0, 0.0503, 0.25], ["Ba", "8f", 0.0946, 0.421, 0.9027], ["Ba", "8f", 0.2072, 0.068, 0.3306], ["Ni", "8f", 0.115, 0.2153, 0.5873]], "relaxed_in": "r²SCAN", "starting_structure": "a guess, made by putting other elements into a structure that a learned potential had relaxed, and scaling its cell"}, "values": {"sites": {"Ba1": {"Vzz_1e21_V_per_m2": -5.1, "asymmetry": 0.21, "Vzz_axis": "at 59° to its shortest bond (to Ni)", "isotope": "137Ba", "quadrupole_coupling_size_MHz": 29.1, "highest_NQR_line_MHz": 14.7}, "Ba2": {"Vzz_1e21_V_per_m2": -4.5, "asymmetry": 0.35, "Vzz_axis": "at 14° to its shortest bond (to Ni)", "isotope": "137Ba", "quadrupole_coupling_size_MHz": 25.7, "highest_NQR_line_MHz": 13.1}, "Ba3": {"Vzz_1e21_V_per_m2": -3.14, "asymmetry": 0.79, "Vzz_axis": "at 88° to its shortest bond (to Ni)", "isotope": "137Ba", "quadrupole_coupling_size_MHz": 17.9, "highest_NQR_line_MHz": 9.86}, "Ni": {"Vzz_1e21_V_per_m2": -4.07, "asymmetry": 0.5, "isotope": "61Ni", "quadrupole_coupling_size_MHz": 16.0, "highest_NQR_line_MHz": 8.3}}}, "ground_state": {"method": "r²SCAN", "program": "our DFT code", "energy_above_hull_meV_per_atom": 121, "magnetic_order": "none"}, "notes_on_the_results": {"notes": ["At Ni, a coarser mesh of k-points may change the gradient by up to a quarter, or by 0.04 × 10²¹ V/m² where it is small."]}, "run_times": {"this_property": ["Our DFT code, r²SCAN single point with electric field gradients, 2 runs (14 atoms): 24 s (162 k-points) and 46 s (384 k-points) on 16 vCPUs (AMD EPYC)."]}}